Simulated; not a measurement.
{"formula": "Ca3Co4As4", "space_group": "I-43m", "property": "band gap", "method": {"name": "HSE06, without phonons or spin–orbit coupling", "program": "dft", "known_error": "In our tests HSE06 closed several narrow gaps, of up to 0.3 eV, and an optical one of 0.75 eV. A zero can also be false where the real crystal has a lower symmetry."}, "notes": ["The run keeps the crystal's symmetry, so it could miss a gap that needs orbitals or charges to order.", "The remaining notes are on the crystal's structure and ground state.", "r²SCAN puts the magnetic metals Cr, Fe and Co too low in energy beside many of their compounds, so one that has been made can seem unstable, most of all where that element is among its competing phases.", "r²SCAN can give a metal moments that are too large, or that the real one lacks, and can choose the wrong order."], "values": {"band_gap_eV": 0.0}, "structure": {"cell": {"a": 7.257}, "sites": [["Ca", "6b", 0, 0.5, 0.5], ["Co", "8c", 0.1293, 0.1293, 0.1293], ["As", "8c", 0.312, 0.312, 0.312]], "relaxed_in": "r²SCAN", "starting_structure": "a calculated one from the Alexandria database"}, "ground_state": {"method": "r²SCAN", "program": "dft", "energy_above_hull_meV_per_atom": 77, "band_gap_eV": 0.0, "magnetic_order": "antiferromagnetic"}, "run_times": {"this_property": ["HSE06 single point with band energies (22 atoms, 54 k-points, bands at 2 k-points, spin-polarised): 1.8 min on 32 vCPUs (AMD EPYC).", "HSE06 single point (22 atoms, 54 k-points, spin-polarised): 1.9 min on 16 vCPUs (AMD EPYC).", "Together these used 87 vCPU-minutes."]}}